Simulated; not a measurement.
{"formula": "CuCrV4O12", "space_group": "C2", "property": "dielectric response", "method": {"name": "r²SCAN+U (U = 1 eV on Cr and 1 eV on V) finite displacements for the vibrations and the Born charges, by forces and Berry phases, and HSE06 perturbation theory for the electronic permittivity, at 0 K, in its magnetic order", "program": "dft", "known_error": "In our tests of this method on magnetic insulators in which HSE06 gave a value, most of them with a U, the electronic permittivity was typically 5% from the measured one (12 crystals, whose mean errors reached 10%), and the static one typically 7% (15, many measured at room temperature, whose mean errors reached 21%)."}, "notes": ["Perturbation theory here doesn't take r²SCAN with spin, so the electronic permittivity is HSE06's, on the same structure.", "The indices and the reflectance, at normal incidence, hold well below the gap and above the vibrations, and the polarisability is by Clausius and Mossotti's relation. A single permittivity is a mean over directions, and the single index and the reflectance follow from the mean electronic permittivity. The principal indices are listed lowest first, and the birefringence is their spread.", "Tensors have x along a and y in the plane of a and b, and a Born tensor is that of the atom at its site's listed position, with a row for each direction of the field. An element's sites are numbered in the structure's order.", "The listed frequencies are harmonic, at Γ and transverse, with each degenerate set given once. Stability away from Γ wasn't calculated.", "The static permittivity is for a cell that keeps its shape, so it leaves out any part from a piezoelectric strain.", "The remaining notes are on the crystal's structure and ground state.", "r²SCAN binds monovalent Cu in oxides too weakly against divalent Cu and the metal, by about 0.1 eV for each Cu atom in our test against measurement. So it makes Cu₂O unstable against CuO and Cu, though the real one is stable.", "In our tests on oxides, the gap in r²SCAN with a U missed measured ones by 0.5 eV on average, and was about as often too wide as too narrow.", "r²SCAN+U can choose the wrong magnetic order, or give one to a crystal that really has none."], "caution": "Some of these results are doubtful; see the notes after them.", "structure": {"cell": {"a": 9.846, "b": 8.798, "c": 5.788, "beta": 110.06}, "sites": [["Cu", "2a", 0, 0.0016, 0], ["Cr", "2b", 0, 0.1724, 0.5], ["V", "4c", 0.1987, 0.5019, 0.4851], ["V", "4c", 0.208, 0.6852, 0.0015], ["O", "4c", 0.1083, 0.1688, 0.8624], ["O", "4c", 0.1198, 0.0089, 0.4262], ["O", "4c", 0.1302, 0.5874, 0.195], ["O", "4c", 0.1377, 0.323, 0.4676], ["O", "4c", 0.1474, 0.6077, 0.6985], ["O", "4c", 0.1561, 0.8627, 0.9869]], "relaxed_in": "r²SCAN+U (U = 1 eV on Cr and 1 eV on V)", "starting_structure": "a calculated one from the Alexandria database"}, "values": {"static_permittivity": 9.88, "electronic_permittivity": 5.24, "ionic_permittivity": 4.64, "refractive_index": 2.29, "principal_refractive_indices": [2.199, 2.314, 2.352], "birefringence": 0.153, "reflectance_below_the_gap": 0.154, "electronic_polarisability_Å3_per_formula_unit": 32.9, "static_permittivity_tensor": [[9.07, 0, 0.18], [0, 8.5, 0], [0.18, 0, 12.1]], "electronic_permittivity_tensor": [[5.45, 0, 0.23], [0, 5.35, 0], [0.23, 0, 4.92]], "born_charges_e": [{"site": "Cu", "mean": 0.68, "tensor": [[0.68, 0, 0.24], [0, 0.4, 0], [-0.11, 0, 0.96]]}, {"site": "Cr", "mean": 4.32, "tensor": [[4.82, 0, 0.94], [0, 4.36, 0], [0.52, 0, 3.79]]}, {"site": "V1", "mean": 4.72, "tensor": [[4.18, 0.96, -0.6], [0.73, 4.35, -0.27], [-0.79, 0.34, 5.62]]}, {"site": "V2", "mean": 4.23, "tensor": [[3.65, -0.36, 0], [0.14, 3.53, -0.37], [-0.21, -0.31, 5.49]]}, {"site": "O1", "mean": -1.87, "tensor": [[-2.5, 0.1, -1.74], [-0.25, -0.74, 0.02], [-1.1, -0.06, -2.37]]}, {"site": "O2", "mean": -1.81, "tensor": [[-3.4, 0.78, -0.33], [1.12, -1.21, -0.06], [-0.35, 0.01, -0.82]]}, {"site": "O3", "mean": -2.38, "tensor": [[-1.3, -0.65, 0.93], [-0.56, -1.46, 1.58], [1.03, 2.24, -4.38]]}, {"site": "O4", "mean": -2.09, "tensor": [[-1.77, -2.15, 0.03], [-1.34, -3.62, 0.06], [-0.06, -0.48, -0.87]]}, {"site": "O5", "mean": -2.25, "tensor": [[-1.03, 0.74, 1.16], [0.32, -1.31, -1.15], [1.27, -2.2, -4.42]]}, {"site": "O6", "mean": -1.04, "tensor": [[-0.58, 0.5, -0.04], [-0.09, -1.92, 0.07], [0.01, 0.15, -0.63]]}], "infrared_active_frequencies_cm-1": [62, 88, 94, 96, 111, 122, 131, 143, 166, 176, 197, 198, 202, 211, 220, 221, 223, 234, 249, 277, 282, 295, 301, 304, 323, 334, 342, 357, 361, 374, 380, 386, 403, 418, 432, 491, 535, 594, 597, 670, 679, 753, 766, 809, 835, 862, 874, 910, 928, 932, 944], "permittivity_that_each_adds": [0.11, 0.15, 0.01, 0.16, 0.08, 0.0, 0.02, 0.02, 0.04, 0.05, 0.0, 0.0, 0.0, 0.04, 0.05, 0.0, 0.0, 0.01, 0.01, 0.01, 0.03, 0.02, 0.0, 0.01, 0.2, 0.0, 0.03, 0.03, 0.0, 0.18, 0.32, 0.37, 0.01, 0.01, 0.19, 0.02, 0.0, 0.08, 0.01, 1.38, 0.0, 0.28, 0.07, 0.27, 0.1, 0.02, 0.17, 0.01, 0.07, 0.0, 0.01], "other_optical_frequencies_cm-1": [], "highest_polar_longitudinal_frequency_cm-1": 977}, "ground_state": {"method": "r²SCAN+U", "program": "dft", "energy_above_hull_meV_per_atom": 26, "magnetic_order": "ferromagnetic", "kind_of_order_is_decided_in_this_method": false}, "notes_on_the_results": {"notes": ["Of the 4.64 that the ions add to the mean permittivity, 1.38 comes from the vibration at 670 cm⁻¹ (kinetic energy 77% O and 23% V). The lowest vibration that adds 0.1 or more is at 62 cm⁻¹ (69% Cu, 20% O and 11% V), and adds 0.11. The polar vibrations' mean frequency, weighted by what each adds and taken over inverse squares, is 220 cm⁻¹.", "The lowest optical vibration's kinetic energy is 69% Cu, 20% O and 11% V, and the highest one's 74% O and 26% V.", "Where the gap without exact exchange is narrow or closed, as it is here, HSE06's electronic permittivity can be far off.", "For comparison, the crystal was relaxed again and calculated wholly in PBEsol, with a U of 2.8 eV on Cr and 2.4 eV on V. Its volume there is 0.2% smaller. Its gap on the k-mesh is then 0.63 eV. That gives a mean electronic permittivity of 7.52 and a static one of 12.3, with the lowest vibration at 54 cm⁻¹. That relaxation, and any run in PBEsol with phonons or Berry phases, count in this record's times, but not in its values.", "The remaining notes are on the crystal's structure and ground state.", "The magnetic order is undecided, since the lowest states are too close to rank with confidence.", "The gap depends on the order: in r²SCAN+U and on the same k-points, another state, with opposed spins and no net moment, has a gap that is 0.11 eV wider."]}, "run_times": {"this_property": ["r²SCAN+U finite-difference Γ-point phonons with their ground state (18 atoms, 168 k-points, spin-polarised): 52 min on 16 vCPUs (Intel Xeon).", "r²SCAN+U single point with Berry-phase polarisation, 55 runs (18 atoms, 252 k-points, spin-polarised): 29 s to 2.4 min each on 16 vCPUs, summing to 69 min.", "HSE06 single point (18 atoms, 36 k-points, spin-polarised): 76 s on 16 vCPUs (Intel Xeon).", "HSE06 DFPT permittivity and Born charges with their ground state (18 atoms, 36 k-points, further k-points of its own for the field's response, spin-polarised): 7.5 min on 32 vCPUs (Intel Xeon).", "PBEsol+U single point (18 atoms, 36 k-points, spin-polarised): 31 s on 4 vCPUs (Intel Xeon).", "PBEsol+U single point, 2 runs (18 atoms, spin-polarised): 31 s (240 k-points) and 43 s (168 k-points) on 16 vCPUs (Intel Xeon).", "PBEsol+U relaxation (18 atoms, 75 k-points, spin-polarised, 5 steps): 10 s on 16 vCPUs (AMD EPYC).", "PBEsol+U single point with band energies, 2 runs (18 atoms, 168 k-points, spin-polarised): 25 s (bands at 56 k-points) and 41 s (bands at 176 k-points) on 16 vCPUs (Intel Xeon).", "PBEsol+U DFPT Γ-point phonons, permittivity and Born charges with their ground state (18 atoms, 168 k-points, further k-points of its own for the field's response, spin-polarised): 2.5 min on 16 vCPUs (AMD EPYC).", "Together these used 38 vCPU-hours."]}}